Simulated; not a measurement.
{"formula": "Sc2SiSe", "space_group": "Cmcm", "property": "pair of antisites", "of": {"defect": "Sc and Si on each other's sites", "charge": 0}, "method": {"name": "r²SCAN supercell, relaxed in a fixed cell", "program": "dft", "known_error": "It wasn't checked against measurement; in our tests larger cells changed it by up to 0.52 eV, and may change it by more where the two atoms aren't neighbours or leave their sites."}, "notes": ["Two nearby atoms of unlike elements, from among Sc and Si, were exchanged in a supercell of 72 atoms that repeats every 11.3 Å, and all atoms were relaxed in the fixed cell.", "An element's sites are numbered in the order in which the structure lists them."], "structure": {"cell": {"a": 3.881, "b": 21.044, "c": 3.757}, "sites": [["Sc", "4c", 0, 0.0634, 0.25], ["Sc", "4c", 0, 0.3306, 0.25], ["Si", "4c", 0, 0.46, 0.25], ["Se", "4c", 0, 0.1918, 0.25]], "relaxed_in": "r²SCAN", "starting_structure": "a calculated one from the Alexandria database"}, "values": {"energy_to_exchange_two_nearby_atoms_eV": 4.87}, "ground_state": {"method": "r²SCAN", "program": "dft", "energy_above_hull_meV_per_atom": 4, "magnetic_order": "none"}, "notes_on_the_results": {"notes": ["The cheapest pair is Sc1–Si (2.75 Å), whose exchange takes 4.87 eV.", "The mean distance to the atoms that were nearest to each site goes from 2.79 to 2.90 Å with Si on Sc1's site (5 Si, 1 Sc and 1 Se, which end at 2.28 to 3.45 Å) and from 2.68 to 3.04 Å with Sc on Si's site (3 Si and 4 Sc, which end at 2.57 to 3.71 Å). Those atoms are each site's nearest before the swap, and needn't be so afterwards. The distances that shorten by 0.4 Å or more, to under 3.6 Å, are 1 Sc–Si from 3.76 to 2.70 Å, 2 Sc–Si from 3.50 to 2.80 Å, 1 Sc–Si from 3.26 to 2.85 Å, 1 Si–Si from 2.75 to 2.28 Å, 1 Sc–Si from 3.88 to 2.99 Å, 1 Sc–Si from 3.76 to 3.16 Å and 1 more, which may include new bonds. In all, 1 Si and 1 Sc move by 1.1 to 1.2 Å.", "A learned potential (PET-OMat) gave DFT its first guess, and found no other low minimum by pushing the atoms around this pair, leaving aside any in which it goes back. Further pairs were relaxed only with that potential, which puts Sc1–Si (2.91 Å) and Sc2–Si (2.72 Å) higher, though it can misrank them."]}, "run_times": {"this_property": ["The learned potential PET-OMat, relaxations of a supercell with an antisite pair (72 atoms, 3 defect positions): 33 s on 16 vCPUs (AMD EPYC).", "r²SCAN relaxation in a fixed cell, 2 runs (72 atoms, 16 k-points, 4 steps): 6 s each on one H100 GPU.", "r²SCAN single point, 2 runs (72 atoms): 11 s (16 k-points, spin-polarised) and 12 s (5×5×5 k-mesh) on one H100 GPU.", "r²SCAN single point (72 atoms, 16 k-points, spin-polarised): 4.1 min on 16 vCPUs (AMD EPYC).", "r²SCAN single point (8 atoms, 1,125 k-points): 12 s on 16 vCPUs (AMD EPYC).", "r²SCAN single point (8 atoms, 144 k-points): 14 s on 4 vCPUs (Intel Xeon Platinum 8375C).", "Together these used 79 vCPU-minutes and 35 s of an H100.", "Its runs, timed or not, include those on the perfect crystal."]}}